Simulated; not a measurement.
{"formula": "Cu2SiSeS2", "space_group": "Imm2", "property": "point defect", "of": {"defect": "Pm on Cu's site"}, "method": {"name": "HSE06 supercell at one k-point, with the atoms held where r²SCAN left them after a search in PBEsol, and corrected for its size, with the 4f electrons of Pm held in the core, as many as Pm³⁺ has", "program": "VASP 6.6.1, with our DFT code for the band gap and the permittivities, our DFT code for the step to the valence-band top, and pydefect 0.10.1 for the correction", "known_error": "This sort of defect wasn't checked systematically, but donors' levels deeper than 0.1 eV were 0.3 eV from measured ones on average, and anion vacancies' 0.5 eV; any level at which the 4f shell of Pm gains or loses an electron is missing, and so is any charge that needs one. Any check of this hybrid's levels against measurement, here or in the notes, used r²SCAN's step from the supercell's highest filled level to the valence-band top. None was repeated with the hybrid's own step, which is used here. That step is calculated in our DFT code, and is taken to be the same in VASP."}, "notes": ["Charges from +2 to 0 were calculated, in a supercell of 54 atoms whose images lie 11.1 Å apart. There, at one mean-value k-point, away from Γ, VASP relaxed nine defect structures with PBEsol, and then, with r²SCAN, the best at each charge that the defect held. A relaxation stops, often at its first step in the second functional, once it is predicted to gain under 4 meV more in the first or 8 meV in the second, and that gain is counted. One that runs out of steps may have up to 50 meV left. The size correction (after Kumagai and Oba) uses a static permittivity of 9.8 to 12.5 by axis.", "Only the nearest neighbours are listed, so longer bonds may be left out.", "The remaining notes are on the crystal's structure and ground state.", "r²SCAN puts Cu's and Ag's filled d levels too high, so such a compound's gap is typically 0.6 to 1.1 eV too narrow, and can close."], "caution": "Some of these results are doubtful; see the notes after them.", "values": {"host_band_gap_eV": 1.26, "stable_charges": [2, 1, 0], "further_charges_may_be_stable": true, "transition_levels": [{"charges": "+2/+1", "above_valence_band_eV": 0.87, "below_conduction_band_eV": 0.4}, {"charges": "+1/0", "above_valence_band_eV": 0.95, "below_conduction_band_eV": 0.31}]}, "structure": {"cell": {"a": 3.745, "b": 11.056, "c": 5.371}, "sites": [["Cu", "4d", 0, 0.3252, 0], ["Si", "2a", 0, 0, 0.0602], ["Se", "2b", 0, 0.5, 0.2856], ["S", "4d", 0, 0.1631, 0.2632]], "relaxed_in": "r²SCAN", "starting_structure": "a calculated one, made by putting other elements into a structure from the Materials Project or the Crystallography Open Database and relaxing it with the learned potential PET-OMat"}, "ground_state": {"method": "r²SCAN", "program": "our DFT code", "energy_above_hull_meV_per_atom": 5, "magnetic_order": "none"}, "notes_on_the_results": {"notes": ["VASP then ran HSE06 on three of the defect's structures and on the perfect cell, with the atoms held. Those are the states that were stable in r²SCAN or might become so, and the hybrid hasn't tested any other charge. The valence-band top is the perfect cell's highest level, moved by HSE06's own step from its k-point to the true top, and the gap of 1.3 eV is HSE06's by our DFT code. The step from the perfect cell's highest filled level to the valence-band top is 0.32 eV, by two HSE06 runs in our DFT code on r²SCAN's structures: the perfect supercell at its one k-point, and the crystal's own cell on a k-mesh. Having only one k-point shifts that level, usually downwards through the exact exchange, and counting the step from it cancels that error.", "As the Fermi level rises through the gap, the defect's charge goes from +2 to +1, then 0. (+2/+1) lies 0.87 eV above the valence-band top and 0.40 eV below the conduction-band bottom. (+1/0) lies 0.95 eV above the valence-band top and 0.31 eV below the conduction-band bottom. No negative state was found to be stable in the gap.", "Counting from the valence-band top, the study from r²SCAN's energies, in the same gap, has (+2/0) at 1.06 eV.", "At a charge of +2, it has 3 S at 2.59 to 2.64 Å and 1 Se at 3.10 Å, where Cu had 3 S at 2.27 Å and 1 Se at 2.47 Å, and lies 0.9 Å off the site. At a charge of +1, with one unpaired electron and 44% of the atoms' spin on one Pm and one Si, it has 3 S at 2.62 to 2.64 Å, 1 Si at 2.93 Å, 2 Cu at 3.09 to 3.15 Å and 3 Se at 3.26 to 3.29 Å, where Cu had 3 S at 2.27 Å and 1 Se at 2.47 Å, and lies 1.1 Å off the site. At a charge of 0, it has 3 S at 2.63 to 3.06 Å, 1 Se at 2.76 Å, 1 Si at 2.86 Å and 1 Cu at 3.11 Å, where Cu had 3 S at 2.27 Å and 1 Se at 2.47 Å, and lies 1.0 Å off the site.", "The 4f electrons of Pm are held in the core, so any band edge, level or trapping that they would bring is left out. No run was made at a negative charge, since the search stops where PBEsol shows no level of the defect's own for more electrons, so such a state isn't ruled out.", "The charge +1 is stable by only 0.04 eV, which is within this method's error, so it may not be stable at all.", "Another form of this crystal is 5 meV per atom lower, so this one may be unstable to a distortion that this supercell can't hold."]}, "run_times": {"this_property": ["Our DFT code, r²SCAN single point (6 atoms, 72 k-points): 6 s on 4 vCPUs (Intel Xeon 6975P-C).", "Our DFT code, HSE06 single point with band energies (6 atoms, 135 k-points, bands at 1 k-point): 36 s on 16 vCPUs (AMD EPYC).", "Our DFT code, r²SCAN single point with band energies (6 atoms, 243 k-points, bands at 4 k-points): 10 s on 4 vCPUs (AMD EPYC).", "Our DFT code, r²SCAN DFPT Γ-point phonons, permittivity and Born charges with their ground state (6 atoms, 320 k-points, further k-points of its own for the field's response): 2.4 min on 4 vCPUs (Intel Xeon 6975P-C).", "pydefect, finite-size charge corrections, 16 runs: 2 to 3 s each on 4 vCPUs, summing to 35 s.", "Our DFT code, HSE06 single point of the perfect supercell for the step to the valence-band top (54 atoms, 1 k-point): 31 s on 16 vCPUs (Intel Xeon).", "Our DFT code, HSE06 single point with band edges for the step to the valence-band top (6 atoms, 175 k-points): 29 s on 16 vCPUs (Intel Xeon).", "Its runs, timed or not, include those on the perfect crystal, and the semilocal search for the defect's structures."]}}